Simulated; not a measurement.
{"formula": "Sc5Co2Sn", "space_group": "I4/mcm", "property": "Mössbauer parameters", "of": {"nucleus": "119Sn"}, "method": {"name": "r²SCAN", "program": "dft", "known_error": "These runs use the DFT code's usual PAW data, as the ground state did."}, "notes": ["The parameters are for atoms at rest. Velocities are for the γ ray of 23.87 keV. The splitting has the sign of eQVzz, for the excited level's tabulated quadrupole moment Q of −132 mb (Stone, IAEA, INDC(NDS)-0833, 2021).", "The hyperfine field rests on the calculated magnetic order, leaves out its orbital and dipolar parts, and isn't given as a value. At Sb in Pd₂MnSb it was 15% too large (Phys. Rev. C 13, OSTI 7362589).", "The isomer shift is against CaSnO₃ or SnO₂, from the density at the nucleus by a straight line that is fitted to the measured shifts of 27 sites. How well it ranks similar crystals hasn't been tested.", "Spin–orbit coupling is left out, which can move the gradients at and beside Sn. In our tests it moved some heavy elements' by next to nothing, and Bi's in Bi₂Se₃ by over half.", "The gradients are those of the magnetic state, whose order, uneven filling of the orbitals or slight distortion can give a site a gradient or an asymmetry that the structure's symmetry forbids.", "The remaining notes are on the crystal's structure and ground state.", "r²SCAN puts the magnetic metals Cr, Fe and Co too low in energy beside many of their compounds, so one that has been made can seem unstable, most of all where that element is among its competing phases.", "r²SCAN can give a metal moments that are too large, or that the real one lacks, and can choose the wrong order."], "caution": "The crystal's structure or ground state is in some doubt; see the notes after the results.", "structure": {"cell": {"a": 6.856, "c": 13.936}, "sites": [["Sc", "4c", 0, 0, 0], ["Sc", "16l", 0.1742, 0.6742, 0.132], ["Co", "8h", 0.386, 0.886, 0], ["Sn", "4a", 0, 0, 0.25]], "relaxed_in": "r²SCAN", "starting_structure": "a calculated one from the Alexandria database"}, "values": {"sites": {"Sn": {"isomer_shift_mm_per_s": 1.77, "quadrupole_splitting_mm_per_s": -0.47, "Vzz_1e21_V_per_m2": 5.67, "asymmetry": 0.11, "Vzz_axis": "along c", "contact_hyperfine_field_T": null}}}, "ground_state": {"method": "r²SCAN", "program": "dft", "energy_above_hull_meV_per_atom": 70, "magnetic_order": "antiferromagnetic", "kind_of_order_is_decided_in_this_method": false}, "notes_on_the_results": {"notes": ["At Sn the calculation gives a contact hyperfine field of zero.", "The remaining notes are on the crystal's structure and ground state.", "In its magnetic order, a distortion strains the crystal by up to 0.3%, which is averaged out in the structure that is given."]}, "run_times": {"this_property": ["r²SCAN single point with electric field gradients (32 atoms, 180 k-points, spin-polarised): 8.4 min on 16 vCPUs (Intel Xeon).", "r²SCAN single point with electric field gradients on a coarser k-mesh as a check (32 atoms, 72 k-points, spin-polarised): 2.0 min on 16 vCPUs (Intel Xeon).", "Together these used 2.8 vCPU-hours."]}}